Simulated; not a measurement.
{"formula": "C13H8Br3NO", "space_group": "P-1", "property": "orbital make-up of the electronic states", "method": {"name": "r²SCAN+rVV10, with Löwdin's projections of the states", "program": "our DFT code", "known_error": "In our tests on 61 crystals, our DFT code and VASP agreed within 0.05 eV on a centre and 1 point on a share nine times in ten, but another choice of orbitals often changes a share by 10 to 60% of itself, and typically moves a centre by 0.1 eV, or by 0.3 for an early metal's d and 0.7 for a metal's p."}, "notes": ["Our DFT code projects the states on free atoms' orbitals, made orthogonal by Löwdin's method, and our own script averages over energy, so counts and shares are approximate.", "A shell's centre is the mean energy of the middle 80% of its filled states, over all its element's atoms, and its marks are the means around their 10% and 90% points. Its count includes its share of the bonds, so a formally empty shell has one too.", "Energies are from the valence-band top, and states are counted down to −12 eV. A shell may have gaps between its marks, so its centre is a mean and needn't be a level. Weight in a distant band can pull a mark far out, and the centre too.", "The shares of the highest filled and the lowest empty state are means over any states that are degenerate with them. Those within 0.3 eV can differ, since a flatter band nearby can outweigh that state.", "The rest of the states lies in shells that aren't named, such as most elements' outer s, or in no orbital, as between the atoms.", "These states are calculated without spin–orbit coupling, which would split Br 4p.", "The remaining notes are on the crystal's structure and ground state.", "In a crystal of molecules, the gap in r²SCAN+rVV10 was typically 35 to 45% narrower than by G₀W₀ in our tests."], "caution": "Some of these results are doubtful; see the notes after them.", "values": {"filled_shells": {"C 2p": {"electrons_per_atom": 2.7, "centre_eV": -5.14, "lower_mark_eV": -9.5, "upper_mark_eV": -1.1}, "H 1s": {"electrons_per_atom": 0.6, "centre_eV": -6.32, "lower_mark_eV": -10.1, "upper_mark_eV": -3.4}, "O 2p": {"electrons_per_atom": 4.6, "centre_eV": -5.04, "lower_mark_eV": -9.3, "upper_mark_eV": -1.3}, "N 2p": {"electrons_per_atom": 3.5, "centre_eV": -4.32, "lower_mark_eV": -9.2, "upper_mark_eV": -1.3}, "Br 4p": {"electrons_per_atom": 5.0, "centre_eV": -2.63, "lower_mark_eV": -5.7, "upper_mark_eV": -1.1}}, "shares_within_0.3_eV_of_the_valence_band_top_percent": {"C 2p": 62, "Br 4p": 20, "O 2p": 12, "N 2p": 6, "the rest": 1}, "shares_within_0.3_eV_of_the_conduction_band_bottom_percent": {"C 2p": 76, "N 2p": 16, "Br 4p": 3, "O 2p": 2, "the rest": 3}, "shares_of_the_highest_filled_state_percent": {"C 2p": 61, "Br 4p": 20, "O 2p": 14, "N 2p": 4, "the rest": 1}, "shares_of_the_lowest_empty_state_percent": {"C 2p": 75, "N 2p": 17, "Br 4p": 4, "O 2p": 2, "the rest": 3}}, "structure": {"cell": {"a": 7.776, "b": 8.468, "c": 10.903, "alpha": 87.07, "beta": 74.31, "gamma": 66.08}, "sites": [["C", "2i", 0.0179, 0.1054, 0.1578], ["C", "2i", 0.035, 0.6614, 0.6512], ["C", "2i", 0.0727, 0.1618, 0.356], ["C", "2i", 0.087, 0.7179, 0.8474], ["C", "2i", 0.0974, 0.0457, 0.259], ["C", "2i", 0.1142, 0.5999, 0.7527], ["C", "2i", 0.267, 0.9564, 0.4715], ["C", "2i", 0.3146, 0.0424, 0.6697], ["C", "2i", 0.3491, 0.912, 0.5784], ["C", "2i", 0.4056, 0.9931, 0.7685], ["C", "2i", 0.4534, 0.304, 0.3078], ["C", "2i", 0.4671, 0.739, 0.5903], ["C", "2i", 0.4814, 0.1785, 0.218], ["H", "2i", 0.0392, 0.0136, 0.0838], ["H", "2i", 0.0544, 0.5713, 0.5763], ["H", "2i", 0.1789, 0.9077, 0.2607], ["H", "2i", 0.1934, 0.4624, 0.7579], ["H", "2i", 0.1549, 0.2089, 0.5815], ["H", "2i", 0.3103, 0.8503, 0.4011], ["H", "2i", 0.4142, 0.2132, 0.1401], ["H", "2i", 0.4931, 0.6412, 0.519], ["O", "2i", 0.2023, 0.2069, 0.6608], ["N", "2i", 0.1504, 0.1136, 0.4606], ["Br", "2i", 0.1932, 0.6379, 0.9878], ["Br", "2i", 0.3004, 0.5396, 0.289], ["Br", "2i", 0.3756, 0.1701, 0.8816]], "relaxed_in": "r²SCAN+rVV10", "starting_structure": "a measured one from the Crystallography Open Database"}, "ground_state": {"method": "r²SCAN+rVV10", "program": "our DFT code", "energy_above_hull_meV_per_atom": 293, "magnetic_order": "none"}, "notes_on_the_results": {"notes": ["What a shell has below the lowest energy that is counted, as in the 2s bands of N, O and F, is left out, so its count can be short. That limit may run through a band here, so the marks and centres of H 1s may depend on it.", "The remaining notes are on the crystal's structure and ground state.", "Its volume ends 5% smaller than in the measured structure from which it began. The calculation leaves out thermal and zero-point expansion."]}, "run_times": {"this_property": ["Our DFT code, r²SCAN+rVV10 single point with density of states (52 atoms, 48 k-points, 336-point k-mesh for the density of states): 2.3 min on 16 vCPUs (AMD EPYC)."]}}